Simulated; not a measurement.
{"formula": "SiC", "space_group": "P6_3mc", "property": "point defect", "of": {"defect": "Re on C's site", "site": ["C", "2a", 0, 0, 0.1874]}, "method": {"name": "DD-RSH-CAM supercell at one k-point, with the atoms relaxed from where r²SCAN left them after a search in PBEsol, and corrected for its size, with r²SCAN's changes of energy in a larger supercell of 184 atoms", "program": "VASP 6.6.1, with our DFT code for the band gap and the permittivities, and pydefect 0.10.1 for the correction", "known_error": "Only four levels of V to Ni in semiconductors were checked, which were 0.5 eV from measured ones on average and up to 1.2; those tests had no larger supercell, no relaxation in the hybrid and no 4d or 5d guest. This method failed a later check on impurities of many sorts, though it would have passed without the cases in Ge. It missed 6 of 24 measured levels, and we allowed at most a fifth. With each missed one put at a band edge, it was off by 19% of the gap on average, and a guess of mid-gap by 28%. That leaves out 82 more, which it hadn't settled or hadn't been run for. Of the 17 in hosts other than Ge it missed 3, and was off by 14%, against that guess's 25%."}, "notes": ["VASP then relaxed the perfect cell and five of the defect's structures in DD-RSH-CAM, on the same lattice. The perfect cell's atoms hardly moved. The valence-band top is the perfect cell's highest level, moved by r²SCAN's step from its k-point to the true top, and the gap of 3.4 eV is DD-RSH-CAM's by our DFT code. DD-RSH-CAM's share of exact exchange falls from 100% at short range to 15% at long range, which is the inverse of the crystal's electronic permittivity, and is half way between at 0.3 Å.", "An element's sites are numbered in the order in which the structure lists them.", "Spin–orbit coupling is left out, though it is strong in the 5d shell of Re, so any level or spin that involves that shell is less sure.", "The remaining notes are on the crystal's structure and ground state.", "A crystal with this formula and space group has been made, but this one began from another, predicted structure, and needn't have the same arrangement of atoms.", "The gap in r²SCAN is typically 20 to 30% too narrow, by our tests."], "caution": "Some of these results are doubtful; see the notes after them.", "structure": {"cell": {"a": 3.078, "c": 10.076}, "sites": [["Si", "2a", 0, 0, 0], ["Si", "2b", "1/3", "2/3", 0.2501], ["C", "2a", 0, 0, 0.1874], ["C", "2b", "1/3", "2/3", 0.4381]], "relaxed_in": "r²SCAN", "starting_structure": "a calculated one from the Alexandria database"}, "values": {"stable_charges": null, "transition_levels": null}, "ground_state": {"method": "r²SCAN", "program": "our DFT code", "energy_above_hull_meV_per_atom": 0, "magnetic_order": "none"}, "notes_on_the_results": {"notes": ["Charges from +3 to −1 were calculated, in a supercell of 96 atoms whose images lie 10.1 Å apart. There, at one mean-value k-point, away from Γ, VASP relaxed 53 defect structures with PBEsol, and then, with r²SCAN, the best at each charge that the defect held. A relaxation stops, often at its first step in the second functional, once it is predicted to gain under 4 meV more in the first or 8 meV in the second, and that gain is counted. One that runs out of steps may have up to 50 meV left. The size correction (after Kumagai and Oba) uses a static permittivity of 9.8 to 10.4 by axis. Each of two sites of C had its own search through the charges. The numbers here are for the site C1, on which the defect costs least in r²SCAN, to within 0.05 eV, at a charge of 0.", "With r²SCAN, VASP also relaxed the states that are stable or nearly so in a larger supercell, of 184 atoms whose images lie 13.0 Å apart, and corrected them likewise. That changed their energies by −0.11 eV at +3, −0.05 eV at +2, −0.06 eV at +1, −0.04 eV at 0 and −0.07 eV at −1. DD-RSH-CAM wasn't run in that cell, and its energies at those charges are given the same changes.", "Its levels in DD-RSH-CAM aren't settled, since not every run finished soundly.", "Counting from the valence-band top, the study from r²SCAN's energies, in HSE06's gap of 3.1 eV, has (+3/+2) at 0.42 eV; (+2/+1) at 0.90 eV; (+1/0) at 1.94 eV; (0/−1) at 2.54 eV. That puts (+3/+2) 2.73 eV, (+2/+1) 2.24 eV, (+1/0) 1.20 eV and (0/−1) 0.60 eV below HSE06's conduction-band bottom.", "These further numbers aren't settled. By DD-RSH-CAM's own states, at +3, +2 and +1, (+3/+2) lies 0.37 eV above the valence-band top, and (+2/+1) lies 0.86 eV above the valence-band top.", "This defect has settled charges or levels only in r²SCAN, so no other functional confirms them.", "Across a series of dopants on C's site in this crystal, r²SCAN, HSE06 and DD-RSH-CAM mostly agree on the trend of the levels that all three give as values. Among 26 dopants, 612 pairs of those levels have the same charges and lie at least 5% of the gap apart in some functional, and all three put 551 of these pairs in the same order. That leaves out any level that one of them doesn't settle, on which they may agree less. On whether a dopant can turn positive, negative, both or neither anywhere in the gap, they agree for 20 of the 24 whose stable charges all three give."]}, "run_times": {"this_property": ["Our DFT code, r²SCAN DFPT permittivity and Born charges with their ground state (8 atoms, 192 k-points, further k-points of its own for the field's response): 10 s on 4 vCPUs (AMD EPYC).", "Our DFT code, RPA@r²SCAN dielectric matrix at one q-point with its ground state (8 atoms, 9 k-points, 742 empty bands, 150 eV screening cutoff): 9 s on 4 vCPUs (AMD EPYC).", "Our DFT code, DD-RSH-CAM single point (8 atoms, 192 k-points): 10 s on 16 vCPUs (AMD EPYC).", "Our DFT code, DD-RSH-CAM's screened stand-in single point with band energies (8 atoms, 192 k-points, bands at 2 k-points): 21 s on 16 vCPUs (AMD EPYC).", "Our DFT code, r²SCAN single point (8 atoms, 192 k-points): 10 s on 4 vCPUs (Intel Xeon).", "Our DFT code, HSE06 single point with band energies (8 atoms, 192 k-points, bands at 2 k-points): 10 s on 16 vCPUs (Intel Xeon).", "Our DFT code, r²SCAN single point with band energies (8 atoms, 300 k-points, bands at 4 k-points): 7 s on 4 vCPUs (Intel Xeon).", "Our DFT code, r²SCAN DFPT Γ-point phonons, permittivity and Born charges with their ground state (8 atoms, 192 k-points, further k-points of its own for the field's response): 13 s on 16 vCPUs (Intel Xeon).", "pydefect, finite-size charge corrections, 62 runs: 1 to 4 s each on 4 vCPUs (AMD EPYC), summing to 2.5 min.", "Its runs, timed or not, include those on the perfect crystal, and the semilocal search for the defect's structures."]}}